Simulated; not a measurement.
{"formula": "Hf3N", "space_group": "R-3c", "property": "electric field gradients and quadrupole couplings", "method": {"name": "r²SCAN", "program": "dft", "known_error": "In our tests on 74 crystals, 83 quadrupole couplings of various elements lay typically 10% from the measured ones, and within 25% four times in five, though small ones can be far off."}, "notes": ["The gradients are for atoms at rest. Vzz is the tensor's principal value of largest size. A coupling is the size of eQVzz/h, for the isotope's tabulated quadrupole moment Q (Stone, IAEA, INDC(NDS)-0833, 2021).", "Spin–orbit coupling is left out, which can move the gradients at and beside Hf. In our tests it moved some heavy elements' by next to nothing, and Bi's in Bi₂Se₃ by over half."], "caution": "Some of these results are doubtful; see the notes after them.", "values": {"sites": {"Hf": {"Vzz_1e21_V_per_m2": -20.5, "asymmetry": 0.17, "isotope": "177Hf", "quadrupole_coupling_size_MHz": 1668, "highest_NQR_line_MHz": 357}, "N": {"Vzz_1e21_V_per_m2": -0.27, "asymmetry": 0.0, "Vzz_axis": "along c", "isotope": "14N", "quadrupole_coupling_size_MHz": 0.132, "highest_NQR_line_MHz": 0.099}}}, "structure": {"cell": {"a": 5.561, "c": 15.535}, "sites": [["Hf", "18e", 0.3451, 0, 0.25], ["N", "6b", 0, 0, 0]], "relaxed_in": "r²SCAN", "starting_structure": "a calculated one, made by putting other elements into a structure from the Materials Project or the Crystallography Open Database and relaxing it with the learned potential PET-OMat"}, "ground_state": {"method": "r²SCAN", "program": "dft", "energy_above_hull_meV_per_atom": 23, "magnetic_order": "none"}, "notes_on_the_results": {"notes": ["By Löwdin's projections, N's p orbital along the axis of Vzz holds 1.41 electrons, and the two across it 1.40 each on average. These counts move charge from anions to cations, so they compare only between sites with like neighbours, and to about 0.03 electron. In our tests an imbalance of under 0.2 electron followed the gradient poorly.", "At Hf, a coarser mesh of k-points may change the gradient by up to a quarter, or by 0.04 × 10²¹ V/m² where it is small.", "The remaining notes are on the crystal's structure and ground state.", "The crystal lies 23 meV per atom above another structure of this formula, one from Alexandria in space group P6_322."]}, "run_times": {"this_property": ["r²SCAN single point with electric field gradients, 2 runs (8 atoms): 13 s (1,600 k-points) and 19 s (15×15×15 k-mesh) on 16 vCPUs (AMD EPYC).", "r²SCAN single point (8 atoms, 9×9×9 k-mesh): 33 s on 4 vCPUs (AMD EPYC).", "Together these used 11 vCPU-minutes."]}}